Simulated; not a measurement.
{"what": "The passage of one Br atom through graphene with a four-atom hole (one C and its three neighbours).", "series": ["Non-metal atoms through graphene with a four-atom hole (one C and its three neighbours) (the atom changes)", "Br atoms through openings in graphene (the opening changes)"], "method": "Plane-wave PAW DFT in VASP 6.6.1, with Gaussian smearing of 0.05 eV, and a correction of the energy for the cell's dipole. Structures, and every value that names no other method, are from r²SCAN+rVV10 on a shifted 2×2 k-mesh, at its own lattice constant. Structures, paths and vibrations are on quicker settings (450 eV, coarser grids and softer datasets), and the values under energies are single points at 500 eV. At each minimum and top the next lower total moment was tried too. So was the next higher, if the free guest and the empty sheet have that much, if moments were opposed, or if the gap for turning a spin was under 1.2 eV. Where a low-lying state had two or more unpaired electrons on separate atoms, one start with those opposed was tried as well. The values of HSE06+D3(BJ), rev-vdW-DF2, RPBE+D3(0) are single points at those structures, from r²SCAN+rVV10's lowest spin state and any of another total within 0.4 eV, and not their own minima or saddles. D3 is added by the library dftd3, with no three-body term. Each value under energies includes the change that r²SCAN+rVV10 gave on a shifted 4×4 k-mesh. The periodic cell is neutral, with one guest, and the sheet free-standing, with no substrate or field. Spin is collinear, with no spin–orbit coupling. Energies are static, with no zero-point or thermal terms, except where they say so.", "search": "The learned potential PET-MAD-S 1.6 proposed the structures: it dropped the atom on up to ten spots of each face (or of one, where they're alike) and put it at 16 random places in the sheet, all within 3.1 Å of the defect's middle, and relaxed 3 ways through, of which 1 had its minima relaxed in DFT. The minima and tops given here were then relaxed in r²SCAN+rVV10, with every atom free and the cell fixed, by our own optimiser. A hop's images were roughly relaxed across it, each with a spring to its proposed place, and its saddle was then converged with no spring. A saddle's order was tested only in the guest's own vibrations. The atom was also dropped into the widest channel in r²SCAN+rVV10 itself, and straight over the potential's best landing if that lay within the sheet and no other drop had reached it. The potential disfavours an unbonded atom, so DFT also tried it in the widest straight channel, which promised no lower way. The path is the lowest over all those hops, which may be joined through copies by symmetry. Hops that looked far lower than the highest weren't climbed. No path was tried on which the atom stays behind in place of one of the sheet's, or carries one away, so a lower route may exist.", "lab_check": "This kind missed its only measured barrier: r²SCAN+rVV10 gives 4.2 eV for H through flat graphene, four times the 1.0 eV that one lab infers for it (Sun et al., arXiv:1912.09220), perhaps of another process. H's binding to graphene is within 3% of a value inferred from its lifetime on graphite, and Si's bond in graphene's vacancy within 4% of its imaged length. Six of seven observed sites or moments are right. The exception is H on h-BN, which is seen on B in a thin film, and here rests unbonded. Nothing is checked for the chalcogenides, or for a barrier at a defect.", "known_errors": "The search can miss a lower path or minimum. Two random cases that were searched again, harder and from another seed, gave the same within 1 meV, which is too few to say how often. The cell's size is still untested for atoms. The other functionals are at the main one's lattice constant, so part of their spread is strain. In graphene and h-BN, RPBE gains about 0.8 eV for each Å by which the sheet's bonds lengthen in all, which can be most of a low barrier, and rev-vdW-DF2 a third of that. ", "definitions": "A minimum counts if the guest has pulled none of the sheet's atoms from its place and lies within 3.9 Å of the defect's axis, or else only where no other was found. A landing is the lowest such one that an atom dropped from that side relaxed into, which can lie within the sheet, or any lower one on the paths at over 0.5 Å from the middle on that side, if the way from there has the same top. A barrier is the path's top over that landing, so it leaves out the energy to get away again afterwards. The binding energy is the free atom's and the empty sheet's, less that of the deepest minimum that counts, which needn't lie on the path. A height is over the sheet's middle plane, as that lies about the atom. ", "empty_sheet": {"cell": "C68", "lattice_constant_A": 2.456, "faces_are_alike": true, "widest_straight_channel_radius_to_the_nuclei_A": 2.25, "buckling_A": 0.0, "cell_moment_muB": {"r²SCAN+rVV10": 1.0, "HSE06+D3(BJ)": 1.0, "rev-vdW-DF2": 0.01, "RPBE+D3(0)": 0.01}, "about_the_moments": "On the finer k-mesh r²SCAN+rVV10 gives the cell 1.22 μB, so these moments come partly from the coarser one.", "about": "It was relaxed from the lowest form that an earlier search, in our DFT code, had found from starts near the plain cut. One whose atoms have hopped to other sites could be lower.", "largest_move_as_the_opening_relaxed_A": 0.43}, "free_atom_moment_muB": {"r²SCAN+rVV10": 1.0, "HSE06+D3(BJ)": 1.0, "rev-vdW-DF2": 1.0, "RPBE+D3(0)": 1.0}, "energies": {"barrier_from_above_eV": {"r²SCAN+rVV10": 0.88, "HSE06+D3(BJ)": 0.71, "rev-vdW-DF2": 1.23, "RPBE+D3(0)": 1.81}, "binding_energy_eV": {"r²SCAN+rVV10": 1.31, "HSE06+D3(BJ)": 1.32, "rev-vdW-DF2": 1.38, "RPBE+D3(0)": 1.14}, "top_over_the_free_atom_eV": {"r²SCAN+rVV10": -0.43, "HSE06+D3(BJ)": -0.61, "rev-vdW-DF2": -0.15, "RPBE+D3(0)": 0.66}, "deepest_minimum_over_half_a_molecule_of_Br₂_eV": {"r²SCAN+rVV10": -0.15, "HSE06+D3(BJ)": -0.17, "rev-vdW-DF2": -0.15, "RPBE+D3(0)": -0.03}, "top_over_half_a_molecule_of_Br₂_eV": {"r²SCAN+rVV10": 0.73, "HSE06+D3(BJ)": 0.54, "rev-vdW-DF2": 1.08, "RPBE+D3(0)": 1.78}, "deepest_minimum_over_an_adatom_on_the_perfect_sheet_eV": {"r²SCAN+rVV10": -0.57, "HSE06+D3(BJ)": -0.74, "rev-vdW-DF2": -0.52, "RPBE+D3(0)": -0.34}, "top_over_an_adatom_on_the_perfect_sheet_eV": {"r²SCAN+rVV10": 0.31, "HSE06+D3(BJ)": -0.03, "rev-vdW-DF2": 0.71, "RPBE+D3(0)": 1.46}}, "agreement": {"barrier_from_above": "The 4 functionals span 1.10 eV (125% of r²SCAN+rVV10's value), and agree on the sign.", "binding_energy": "The 4 functionals span 0.24 eV (18% of r²SCAN+rVV10's value), and agree on the sign.", "top_over_the_free_atom": "The 4 functionals span 1.27 eV (295% of r²SCAN+rVV10's value), and differ in sign."}, "the_guest's_vibrations_per_cm": {"about": "Harmonic, and negative where imaginary. The sheet is held still, so the top's lowest, which is taken as the one along the path, can be real. Those under about 100, or 200 for H, are within the noise.", "at_the_landing_from_above": [68, 90, 172], "at_the_top": [-34, 283, 347]}, "what_zero_point_energy_would_add_to_the_barrier_eV": 0.02, "rates": {"about": "Passages a second of an atom at the upper landing, by harmonic transition-state theory with no tunnelling: the prefactor times exp(−barrier/kT). The prefactor has only the guest's own vibrations and zero-point energy, with the sheet held still and soft or imaginary modes taken as at least 50 cm⁻¹, so it's rough, by a factor of ten or more. It leaves out getting away on the far side, and the atom's leaving, pairing or etching the sheet by easier ways.", "at_25_C": {"log10_of_the_prefactor_per_s": 11.4, "log10_of_the_rate_per_s": {"r²SCAN+rVV10": -3.4, "HSE06+D3(BJ)": -0.6, "rev-vdW-DF2": -9.4, "RPBE+D3(0)": -19.2}, "spread_in_decades": 18.6}, "at_400_C": {"log10_of_the_prefactor_per_s": 11.5, "log10_of_the_rate_per_s": {"r²SCAN+rVV10": 4.9, "HSE06+D3(BJ)": 6.2, "rev-vdW-DF2": 2.3, "RPBE+D3(0)": -2.1}, "spread_in_decades": 8.2}}, "landing_from_above": {"height_A": 2.24, "nearest_neighbours_A": {"C": [2.07]}, "moment_in_the_guest's_paw_sphere_muB": 0.0, "guest_bader_charge_e": -0.16, "largest_move_of_a_sheet_atom_A": 0.31, "cell_moment_muB": 0}, "top_of_the_path": {"height_A": 0.0, "nearest_neighbours_A": {"C": [1.84, 1.85]}, "moment_in_the_guest's_paw_sphere_muB": 0.0, "guest_bader_charge_e": 0.39, "largest_move_of_a_sheet_atom_A": 0.52, "sheet_bonds_opened": ["C–C from 1.74 to 2.79 Å"], "cell_moment_muB": 0, "energy_of_deforming_the_sheet_alone_eV": 2.06}, "held_in_the_widest_channel": {"about": "In r²SCAN+rVV10 on the quicker settings, with the atom held at the height at which that is narrowest, and all else roughly relaxed on a spring. It needn't be a minimum or a saddle.", "over_the_free_atom_eV": 2.06}, "path": {"about": "From above to below, in r²SCAN+rVV10 on the quicker settings and the coarser mesh. Energies count from the landing from above, and the images' include the smearing's entropy. Images are only roughly relaxed, on springs, and can lie a few per cent over a saddle. Of two humps in a hop that mirror each other only one was climbed.", "steps": [{"minimum_eV": 0.0, "height_A": 2.24, "nearest_neighbours_A": {"C": [2.07]}}, {"hop": "climbed", "top_eV": 0.94, "images_height_A": [2.24, 2.18, 2.1, 1.89, 1.62, 1.37, 1.12], "images_eV": [0.0, 0.07, 0.22, 0.61, 0.94, 0.62, 0.5], "images_cell_moment_muB": [0.0, 0.0, 0.0, 0.0, 0.0, 0.0, 0.0]}, {"minimum_eV": 0.5, "height_A": 1.12, "nearest_neighbours_A": {"C": [1.9, 1.9]}}, {"hop": "climbed", "top_eV": 1.0, "images_height_A": [1.12, 0.71, 0.0, -0.71, -1.12], "images_eV": [0.5, 0.67, 1.0, 0.67, 0.5], "images_cell_moment_muB": [0.0, 0.0, 0.0, 0.0, 0.0]}, {"minimum_eV": 0.5, "height_A": -1.12, "nearest_neighbours_A": {"C": [1.9, 1.9]}}, {"hop": "a copy of another by symmetry", "top_eV": 0.94, "images_height_A": [-1.12, -1.37, -1.62, -1.89, -2.1, -2.18, -2.24], "images_eV": [0.5, 0.62, 0.94, 0.61, 0.22, 0.07, 0.0], "images_cell_moment_muB": [0.0, 0.0, 0.0, 0.0, 0.0, 0.0, 0.0]}, {"minimum_eV": 0.0, "height_A": -2.24, "nearest_neighbours_A": {"C": [2.07]}}], "crosses_this_far_from_the_axis_A": 0.9}, "structures": {"about": "Cartesian positions in Å, from r²SCAN+rVV10, of the guest and then of 24 of the sheet's atoms about its way.", "cell": [[14.737, 0.0, 0.0], [-7.368, 12.762, 0.0], [0.0, 0.0, 14.0]], "empty": ["C -0.87 2.08 0.00", "C -2.41 4.20 0.00", "C -1.16 3.49 0.00", "C 1.37 -1.79 0.00", "C 2.45 -2.76 0.00", "C 2.23 -0.29 0.00", "C 3.61 -0.74 0.00", "C 0.87 2.08 0.00", "C 2.08 1.20 0.00", "C 0.00 4.28 0.00", "C 1.16 3.50 0.00", "C 3.71 -2.14 0.00", "C 3.50 2.02 0.00", "C 2.41 4.20 0.00", "C -3.61 -0.74 0.00", "C -3.71 -2.14 0.00", "C -2.45 -2.76 0.00", "C -2.24 -0.29 0.00", "C -3.50 2.02 0.00", "C -2.09 1.21 0.00", "C -3.61 3.47 0.00", "C 0.00 -4.04 0.00", "C -1.37 -1.79 0.00", "C 0.00 -2.41 0.00"], "landing_from_above": ["Br -0.68 1.79 2.36", "C -0.88 2.06 0.31", "C -2.41 4.21 0.08", "C -1.17 3.53 0.12", "C 1.37 -1.79 0.02", "C 2.44 -2.75 0.02", "C 2.25 -0.29 0.01", "C 3.61 -0.74 0.01", "C 0.96 2.09 0.00", "C 2.14 1.21 0.01", "C -0.01 4.27 0.01", "C 1.18 3.49 -0.02", "C 3.71 -2.14 0.01", "C 3.52 2.02 0.00", "C 2.42 4.21 -0.03", "C -3.64 -0.75 -0.05", "C -3.72 -2.14 -0.06", "C -2.45 -2.75 -0.04", "C -2.27 -0.27 -0.02", "C -3.51 2.01 0.02", "C -2.18 1.18 0.02", "C -3.62 3.47 0.06", "C 0.00 -4.04 0.01", "C -1.37 -1.80 -0.01", "C 0.00 -2.40 0.01"], "top_of_the_path": ["Br 0.00 0.87 0.00", "C -1.40 2.09 0.00", "C -2.48 4.22 0.00", "C -1.25 3.48 0.00", "C 1.41 -1.77 0.00", "C 2.48 -2.74 0.00", "C 2.41 -0.26 0.00", "C 3.72 -0.77 0.00", "C 1.39 2.08 0.00", "C 2.49 1.25 0.00", "C 0.00 4.17 0.00", "C 1.25 3.47 0.00", "C 3.76 -2.17 0.00", "C 3.71 2.05 0.00", "C 2.48 4.21 0.00", "C -3.72 -0.76 0.00", "C -3.75 -2.16 0.00", "C -2.48 -2.74 0.00", "C -2.43 -0.23 0.00", "C -3.72 2.06 0.00", "C -2.50 1.26 0.00", "C -3.70 3.50 0.00", "C 0.00 -4.00 0.00", "C -1.39 -1.80 0.00", "C 0.01 -2.37 0.00"]}, "run_times": ["r²SCAN+rVV10 relaxations of the perfect sheet's unit in VASP, at eight lattice constants (2 atoms): 292 s on 8 vCPUs (AMD EPYC).", "r²SCAN+rVV10 relaxation in VASP, with any trials of other spin states, 7 runs (68 to 69 atoms): 2,578 to 15,577 s each on 16 vCPUs (AMD EPYC, Intel Xeon).", "a search for resting places and paths, by the learned potential PET-MAD-S 1.6 (69 atoms): 357 s on 8 vCPUs (Intel Xeon).", "r²SCAN+rVV10 relaxation of one image across its path, in VASP, 13 runs (69 atoms): 605 to 10,104 s each on 16 vCPUs (AMD EPYC, Intel Xeon).", "r²SCAN+rVV10 search for a saddle in VASP, which didn't settle (69 atoms): 7,515 s on 16 vCPUs (AMD EPYC).", "r²SCAN+rVV10 search for a saddle in VASP, with the guest's vibrations and any trials of other spin states there, 2 runs (69 atoms): 2,274 to 2,812 s each on 16 vCPUs (AMD EPYC, Intel Xeon).", "single points in VASP, with any trials of other spin states, by r²SCAN+rVV10, rev-vdW-DF2, RPBE+D3(0), 3 runs (68 to 69 atoms): 4,720 to 9,181 s each on 16 vCPUs (AMD EPYC, Intel Xeon).", "single points in VASP, with any trials of other spin states, by r²SCAN+rVV10, HSE06+D3(BJ), 3 runs (68 to 69 atoms): 5,268 to 8,887 s each on 32 vCPUs (AMD EPYC, Intel Xeon).", "single points in VASP, with any trials of other spin states, by r²SCAN+rVV10 (68 atoms): 4,696 s on 16 vCPUs (AMD EPYC).", "the guest's vibrations by finite differences, in r²SCAN+rVV10, in VASP (69 atoms): 1,115 s on 16 vCPUs (AMD EPYC).", "single points in VASP, with any trials of other spin states, by r²SCAN+rVV10, rev-vdW-DF2, RPBE+D3(0), 2 runs (1 to 2 atoms): 169 to 364 s each on 8 vCPUs (AMD EPYC).", "single points in VASP, with any trials of other spin states, by r²SCAN+rVV10, HSE06+D3(BJ), 2 runs (1 to 2 atoms): 125 to 276 s each on 8 vCPUs (AMD EPYC).", "single points in VASP, with any trials of other spin states, by r²SCAN+rVV10 (1 atoms): 458 s on 8 vCPUs (AMD EPYC).", "r²SCAN+rVV10 relaxation in VASP, with any trials of other spin states (2 atoms): 178 s on 8 vCPUs (AMD EPYC)."]}